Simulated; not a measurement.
{"formula": "C8H10BaN4O8", "space_group": "P-1", "property": "relaxed structure and formation energy", "method": {"name": "r²SCAN+rVV10", "program": "dft", "known_error": "On molecular and organic crystals with hydrogen in our tests, none with a Hubbard U, it put 14 formation energies 0.1 eV per atom below their measured enthalpies, and made volumes 5% too small, on average. Its competing phases and elements may have used any of our builds. Put on one zero, their energies agreed within 0.13 meV per atom in nine of ten, but about one magnetic run in fifty ended in another state."}, "notes": ["The hull is built from a list of measured and predicted phases of these elements, in the same method. Most of those were relaxed by a learned potential and then loosely by DFT, which in a few left the potential's cell as it was.", "The formation energy leaves out zero-point energy, which matters with so much hydrogen, and in our tests those of compounds rich in N–H bonds lay 0.06 to 0.19 eV per atom below their measured enthalpies.", "An organic compound can lie far above the hull and still keep, since its bonds change only over high barriers.", "The groups are judged by their atoms' distances, and leave out bonds to metals.", "A label such as C1 counts that element's sites, in the structure's order.", "The formation energy is relative to bcc Ba, graphite, O₂ molecules, N₂ molecules and H₂ molecules.", "Our list of phases has no other structure of this formula, so none was compared.", "The gap in r²SCAN+rVV10 is typically 20 to 30% too narrow, by our tests."], "values": {"formation_energy_eV_per_atom": -0.887, "energy_above_hull_meV_per_atom": 69, "cohesive_energy_eV_per_atom": 5.06, "band_gap_eV": 3.95, "gap_is_direct": false, "least_direct_gap_eV": 3.97, "density_g_per_cm3": 2.4, "volume_Å3_per_atom": 9.53, "magnetic_order": "none", "covalent_groups_of_non_metals_per_formula_unit": {"C4H3N2O3": 2, "H2O": 2}, "dimensions_of_bonding": 3, "is_polar": false, "nearest_neighbours_Å": {"O–H": 0.98, "N–H": 1.04, "C–H": 1.08, "C–O": 1.24, "Ba–O": 2.69}, "neighbours": {"Ba": "9 O at 2.69 to 2.96 Å", "C1 and C8": "1 O at 1.24 to 1.25 Å and 2 N at 1.35 Å", "C2, C4, C5 and C7": "1 O at 1.26 to 1.27 Å, 1 N at 1.38 to 1.40 Å and 1 C at 1.39 to 1.40 Å", "C3 and C6": "1 H at 1.08 Å and 2 C at 1.39 to 1.40 Å (C–C–C 121°)", "O1 and O8": "1 C at 1.24 to 1.25 Å and 2 Ba at 2.83 to 2.90 Å", "O2 and O5": "1 C at 1.26 Å and 1 Ba at 2.78 to 2.89 Å", "O3": "2 H at 0.98 Å (107° apart) and 2 Ba at 2.73 and 2.96 Å (Ba–O–Ba 94°)", "O4 and O6": "1 C at 1.27 Å", "O7": "2 H at 0.98 Å (106° apart) and 1 Ba at 2.69 Å", "N1, N2, N3 and N4": "1 H at 1.04 Å and 2 C at 1.35 to 1.40 Å (C–N–C 124 to 125°)", "H1, H2, H7 and H9": "1 N at 1.04 Å, facing 1 O at 1.70 to 1.74 Å (N–H···O 169 to 176°)", "H3": "1 O at 0.98 Å, facing 1 O at 1.71 Å (O–H···O 174°)", "H4 and H6": "1 C at 1.08 Å", "H5, H8 and H10": "1 O at 0.98 Å, facing 1 O at 1.78 to 1.83 Å (O–H···O 168 to 173°)"}, "lowest_mixture_of_other_formulas": [{"formula": "NH4HCO3", "space_group": "Pccn", "share_of_atoms": 0.403, "formation_energy_eV_per_atom": -0.965, "structure_is_from": "the Materials Project"}, {"formula": "NH4CH2O2N", "space_group": "Ibam", "share_of_atoms": 0.222, "formation_energy_eV_per_atom": -0.731, "structure_is_from": "the Materials Project"}, {"formula": "C", "share_of_atoms": 0.165}, {"formula": "BaCO3", "space_group": "Pnma", "share_of_atoms": 0.161, "formation_energy_eV_per_atom": -2.494, "structure_is_from": "the Materials Project"}, {"formula": "N2", "space_group": "P4_2/mnm", "share_of_atoms": 0.048, "formation_energy_eV_per_atom": -0.047, "structure_is_from": "the Materials Project"}], "energy_above_that_mixture_meV_per_atom": 69}, "structure": {"cell": {"a": 7.329, "b": 9.653, "c": 9.749, "alpha": 64.34, "beta": 71.92, "gamma": 81.04}, "sites": [["Ba", "2i", 0.2135, 0.385, 0.1118], ["C", "2i", 0.1069, 0.3017, 0.7932], ["C", "2i", 0.0971, 0.2745, 0.559], ["C", "2i", 0.149, 0.1189, 0.628], ["C", "2i", 0.187, 0.0568, 0.7746], ["C", "2i", 0.3056, 0.9397, 0.2011], ["C", "2i", 0.3398, 0.8783, 0.35], ["C", "2i", 0.3952, 0.7248, 0.4195], ["C", "2i", 0.3923, 0.6902, 0.1883], ["O", "2i", 0.0828, 0.3822, 0.8687], ["O", "2i", 0.0649, 0.3451, 0.4252], ["O", "2i", 0.1648, 0.663, 0.8315], ["O", "2i", 0.2417, 0.9191, 0.8466], ["O", "2i", 0.2546, 0.0765, 0.1273], ["O", "2i", 0.4273, 0.6577, 0.5547], ["O", "2i", 0.4356, 0.2052, 0.2996], ["O", "2i", 0.4221, 0.6077, 0.1132], ["N", "2i", 0.0784, 0.3595, 0.6475], ["N", "2i", 0.1638, 0.1523, 0.8519], ["N", "2i", 0.3309, 0.8386, 0.1279], ["N", "2i", 0.4201, 0.636, 0.334], ["H", "2i", 0.0327, 0.4741, 0.6066], ["H", "2i", 0.1933, 0.1116, 0.9608], ["H", "2i", 0.1876, 0.7601, 0.8328], ["H", "2i", 0.1615, 0.0476, 0.5656], ["H", "2i", 0.2475, 0.6612, 0.732], ["H", "2i", 0.3255, 0.9522, 0.4099], ["H", "2i", 0.3039, 0.8765, 0.0188], ["H", "2i", 0.4535, 0.8483, 0.7439], ["H", "2i", 0.4722, 0.5236, 0.38], ["H", "2i", 0.477, 0.2419, 0.3639]], "relaxed_in": "r²SCAN+rVV10", "before_relaxation": {"source": "a measured one from the Crystallography Open Database", "space_group": "P-1", "cell": {"a": 7.502, "b": 9.53, "c": 9.809, "alpha": 65.53, "beta": 74.97, "gamma": 83.42}, "sites": [["Ba", "2i", 0.2155, 0.3829, 0.1119], ["C", "2i", 0.0983, 0.2982, 0.7995], ["C", "2i", 0.1127, 0.2806, 0.5482], ["C", "2i", 0.1625, 0.1247, 0.6126], ["C", "2i", 0.1961, 0.0738, 0.7591], ["C", "2i", 0.297, 0.9302, 0.2078], ["C", "2i", 0.3239, 0.8681, 0.3566], ["C", "2i", 0.3791, 0.7204, 0.4202], ["C", "2i", 0.4144, 0.6896, 0.1801], ["O", "2i", 0.0464, 0.3729, 0.881], ["O", "2i", 0.0899, 0.3509, 0.4179], ["O", "2i", 0.1627, 0.6589, 0.8248], ["O", "2i", 0.2483, 0.9343, 0.8308], ["O", "2i", 0.2491, 0.0685, 0.1345], ["O", "2i", 0.41, 0.6588, 0.5554], ["O", "2i", 0.4383, 0.2022, 0.2998], ["O", "2i", 0.4407, 0.6078, 0.1064], ["N", "2i", 0.0739, 0.3539, 0.6519], ["N", "2i", 0.1463, 0.1489, 0.8556], ["N", "2i", 0.3397, 0.8378, 0.1257], ["N", "2i", 0.43, 0.6399, 0.3245], ["H", "2i", 0.0241, 0.4492, 0.6183], ["H", "2i", 0.1726, 0.1128, 0.9494], ["H", "2i", 0.1829, 0.7455, 0.8289], ["H", "2i", 0.1965, 0.0567, 0.5635], ["H", "2i", 0.2372, 0.6611, 0.7383], ["H", "2i", 0.3048, 0.9307, 0.4134], ["H", "2i", 0.3121, 0.8745, 0.033], ["H", "2i", 0.4668, 0.8374, 0.7417], ["H", "2i", 0.4762, 0.544, 0.3653], ["H", "2i", 0.4809, 0.2411, 0.3506]]}}, "measured": ["Measured at 295 K: a = 7.502 Å, b = 9.530 Å, c = 9.809 Å, α = 65.53°, β = 74.97° and γ = 83.42° (Journal of Coordination Chemistry, 2017; COD 1546343). The relaxed volume is 4.2% smaller. In the measured cell, the relaxed fractional coordinates put every atom within 0.28 Å of its measured place. One C atom's nearest O in the measured crystal lies at 1.22 Å, and in the relaxed one those two lie 1.26 Å apart. One C atom's nearest C in the measured crystal lies at 1.35 Å, and in the relaxed one those two lie 1.39 Å apart. Either the calculation or the measurement may be at fault, since published coordinates are often much less sure than the cell."], "notes_on_the_results": {"notes": ["DFT reaches this structure both by itself and after a learned potential has taken the relaxation's first steps. No distortion of lower symmetry was looked for, except any that an order of spins or orbitals brings, so the crystal may be unstable against one.", "Through its 9 O, Ba shares a face with 1 Ba, and an edge with 1 Ba. That count leaves out C and N.", "No moments survive from a start with parallel spins.", "The band gap is indirect, from Γ to the zone-boundary point k = (0, 0.5, 0.5). The least direct gap lies at the zone-boundary point k = (0, 0.5, 0.5). Here k is in the reciprocal axes of the conventional cell."]}, "run_times": {"relaxation_and_ground_state": ["The learned potential PET-MAD, first guess at the structure, which DFT may not use (62 atoms): 52 s on 4 vCPUs (AMD EPYC).", "r²SCAN+rVV10 single point, 3 runs (62 atoms): from 22 s (18 k-points, spin-polarised) to 27 s (80 k-points) on 16 vCPUs (AMD EPYC), summing to 72 s.", "r²SCAN+rVV10 relaxation, 3 runs (62 atoms): from 20 s (12 k-points, 8 steps) to 36 s (24 k-points, 9 steps) on 16 vCPUs (AMD EPYC), summing to 82 s.", "r²SCAN+rVV10 single point with band energies, 2 runs (62 atoms, 24 k-points): 21 s (bands at 29 k-points) and 38 s (bands at 76 k-points) on 16 vCPUs (AMD EPYC).", "Together these used 60 vCPU-minutes."]}}